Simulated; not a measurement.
{"material": "amorphous Cu₃₄Zr₂₃P₂₂Fe₂₁", "nominal_atomic_percent": {"Cu": 34.0, "Fe": 21.0, "P": 22.0, "Zr": 23.0}, "how_its_cells_were_made": "The learned potential PET-OMat-S 1.0 cooled 6 melts of about 100 atoms (starting temperature 1900 to 2100 K) at 20 to 23 K/ps, with its pressure corrected to DFT's, to 45% of their starting temperature, and then to 300 K in a few ps. VASP, in r²SCAN at one k-point, with collinear spin from a ferromagnetic start, then relaxed each glass's atoms and volume at 0 K. So fast a quench leaves more disorder than a real glass has, and the composition may really crystallise or unmix.", "cell": "Number 3 of 6. One cell's values scatter about the glass's.", "atoms_in_the_cell": {"Cu": 34, "Fe": 21, "P": 22, "Zr": 23}, "structure": {"method": "A learned potential's quench, relaxed in r²SCAN by VASP.", "cubic_cell_side_angstrom": 11.322, "positions_angstrom": {"Cu": [[10.02, 0.91, 4.4], [5.12, 0.77, 1.18], [1.86, 1.64, 8.74], [10.72, 10.98, 0.87], [3.24, 2.17, 1.97], [6.92, 2.04, 11.24], [1.07, 3.49, 7.25], [10.35, 9.97, 3.38], [2.47, 5.5, 7.32], [0.74, 6.02, 0.24], [1.62, 11.0, 7.4], [1.2, 8.9, 3.73], [3.96, 7.57, 8.35], [9.17, 7.67, 3.56], [8.65, 2.99, 3.86], [8.99, 9.19, 1.54], [1.53, 1.23, 5.6], [7.28, 1.13, 5.01], [0.05, 6.14, 6.72], [2.72, 10.42, 5.02], [10.9, 8.9, 7.71], [0.17, 6.65, 4.26], [5.91, 3.89, 9.48], [7.32, 8.39, 11.08], [8.6, 10.69, 10.8], [6.02, 6.86, 9.65], [11.1, 7.76, 2.02], [7.98, 9.9, 4.02], [10.13, 8.33, 5.57], [5.27, 2.8, 5.52], [4.79, 3.19, 0.26], [0.22, 10.45, 5.5], [3.58, 10.01, 8.58], [2.97, 2.9, 6.12]], "Fe": [[4.42, 6.34, 6.01], [7.24, 7.39, 2.13], [1.56, 7.14, 9.07], [3.69, 3.55, 8.3], [2.28, 4.27, 0.92], [10.04, 4.21, 7.84], [5.18, 10.11, 4.26], [10.92, 1.47, 7.08], [7.7, 5.43, 3.8], [5.31, 7.02, 0.7], [3.32, 9.93, 2.68], [1.87, 10.79, 10.43], [6.45, 9.83, 1.9], [10.43, 2.32, 2.17], [9.55, 1.79, 11.17], [4.07, 1.1, 4.07], [4.67, 8.98, 6.4], [3.71, 8.05, 4.43], [5.38, 6.12, 3.05], [1.11, 4.45, 9.48], [1.39, 9.56, 1.21]], "P": [[4.34, 5.03, 1.47], [5.69, 4.88, 4.81], [1.41, 9.31, 8.91], [7.93, 4.79, 9.07], [9.38, 5.98, 5.3], [9.08, 6.93, 0.72], [6.04, 7.19, 7.44], [5.7, 2.43, 7.75], [6.4, 10.9, 11.0], [1.06, 3.32, 2.56], [4.99, 8.31, 2.57], [6.58, 10.34, 6.08], [10.88, 2.54, 9.3], [8.42, 3.16, 1.37], [2.86, 0.12, 0.98], [9.03, 2.19, 6.15], [6.1, 0.49, 3.18], [8.97, 9.43, 8.87], [2.24, 6.24, 4.98], [10.97, 6.16, 8.99], [2.02, 7.91, 11.13], [2.86, 3.21, 10.32]], "Zr": [[10.83, 11.3, 9.33], [7.01, 5.19, 0.37], [8.43, 0.57, 2.05], [7.51, 4.25, 6.45], [3.22, 4.15, 3.87], [8.71, 7.0, 7.89], [3.53, 5.8, 10.33], [2.58, 6.94, 2.19], [10.01, 5.19, 2.5], [11.11, 3.55, 4.92], [4.28, 9.3, 11.32], [6.76, 7.63, 5.01], [1.12, 0.5, 3.1], [1.97, 8.31, 6.52], [0.95, 1.93, 0.17], [6.05, 3.11, 2.76], [4.45, 1.07, 9.83], [10.74, 8.37, 10.61], [6.35, 9.56, 8.59], [4.35, 0.44, 6.64], [8.28, 2.12, 8.79], [9.06, 10.7, 6.57], [9.89, 4.48, 10.76]]}}, "density": {"method": "The volume that VASP's r²SCAN gave after the learned potential's quench.", "known_error": "Against 31 measured amorphous metals it was 3% high on average, and its root-mean-square error in a change was 9%.", "g_per_cm3": 6.99}}